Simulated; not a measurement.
{"formula": "Y2FeCrO6", "space_group": "P2_1/c", "property": "surface energy and band edges", "of": {"face": "(0 0 1)", "terminations": ["2 O, with FeCr at 0.43 Å beneath it as cut", "Y2O2, with 2 O at 1.47 Å beneath it as cut"]}, "method": {"name": "r²SCAN+U (U = 2.5 eV on Fe and 1 eV on Cr) on a slab", "program": "dft"}, "notes": ["The cut breaks 20.5 Y–O (2.27 to 2.68 Å), 3.4 Cr–O (1.98 Å) and 3.4 Fe–O (2.01 Å) bonds per nm², for the two new faces together.", "The slab's two sides differ, so its energy and stress are their means, and any pair of numbers is in the order of the terminations.", "With a U, the d or f electrons at a face may have several states, and no other was sought.", "The slab is bare and stoichiometric. A learned potential (PET-OMat) chose its cut.", "The remaining notes are on the crystal's structure and ground state.", "In our tests on oxides, the gap in r²SCAN with a U missed measured ones by 0.5 eV on average, and was about as often too wide as too narrow.", "r²SCAN+U can choose the wrong magnetic order, or give one to a crystal that really has none."], "caution": "Some of these results are doubtful; see the notes after them.", "structure": {"cell": {"a": 5.266, "b": 5.569, "c": 9.229, "beta": 124.71}, "sites": [["Y", "4e", 0.2683, 0.0682, 0.7498], ["Fe", "2a", 0, 0, 0], ["Cr", "2d", 0.5, 0, 0.5], ["O", "4e", 0.1419, 0.0392, 0.2523], ["O", "4e", 0.2513, 0.6948, 0.0563], ["O", "4e", 0.3671, 0.1991, 0.057]], "relaxed_in": "r²SCAN+U (U = 2.5 eV on Fe and 1 eV on Cr)", "starting_structure": "a calculated one from the Materials Project", "slab": {"atoms": 60, "thickness_A": 22.8, "surface_cell": {"a": 5.27, "b": 5.57, "gamma": 90.0}}}, "values": {"mean_surface_energy_J_per_m2": null, "ionisation_energy_eV": null, "electron_affinity_eV": null}, "ground_state": {"method": "r²SCAN+U", "program": "dft", "energy_above_hull_meV_per_atom": 6, "magnetic_order": "ferrimagnetic"}, "notes_on_the_results": {"notes": ["As cut, the slab has an electric field inside, from a polar cut or from charge that passes between its sides, and it wasn't relaxed. Another termination of this face needn't have one. Such a field tilts a slab's levels, and makes its energy depend on its thickness. So its figures are unreliable, and none is given as a value."], "on_the_method": {"known_error": "None applies, since it gives no value."}}, "run_times": {"this_property": ["The learned potential PET-OMat, first guess at the structure, which DFT may not use (20 atoms): 11 s on 4 vCPUs (AMD EPYC).", "The learned potential PET-OMat, screening and relaxations of candidate slabs, 5 runs: from 76 s (at most 96 atoms, 1 face) to 5.0 min (at most 96 atoms, 14 faces) on 16 vCPUs, summing to 12 min.", "r²SCAN+U relaxation in a fixed cell (80 atoms, 6 k-points, spin-polarised, cell with vacuum, 6 steps): 7 s on one H100 GPU.", "r²SCAN+U relaxation in a fixed cell, 6 runs (spin-polarised, cell with vacuum): from 45 s (60 atoms, 9 k-points, 6 steps) to 2.9 min (120 atoms, 6 k-points, 5 steps) on 16 vCPUs (AMD EPYC), summing to 7.5 min.", "r²SCAN+U relaxation in a fixed cell (40 atoms, 12 k-points, spin-polarised, cell with vacuum, 5 steps): 5.6 min on 4 vCPUs (Intel Xeon Platinum 8375C).", "r²SCAN+U single point, 5 runs (spin-polarised): from 17 s (20 atoms, 60 k-points) to 5.5 min (80 atoms, 6 k-points, cell with vacuum) on 4 vCPUs, summing to 11 min.", "r²SCAN+U single point, 14 runs (spin-polarised): from 14 s (20 atoms, 4×4×4 k-mesh) to 15 min (60 atoms, 110 k-points, cell with vacuum) on 16 vCPUs (AMD EPYC), summing to 25 min.", "r²SCAN+U single point with band energies, 4 runs (spin-polarised, cell with vacuum): from 92 s (60 atoms, 12 k-points, bands at 22 k-points) to 4.0 min (120 atoms, 6 k-points, bands at 17 k-points) on 16 vCPUs (AMD EPYC), summing to 10 min.", "r²SCAN+U single point with band energies (20 atoms, 36 k-points, bands at 1 k-point, spin-polarised): 13 s on 4 vCPUs (AMD EPYC).", "HSE06 single point with band energies (20 atoms, 36 k-points, bands at 5 k-points, spin-polarised): 44 s on 16 vCPUs (AMD EPYC).", "HSE06 single point, 4 runs (spin-polarised, cell with vacuum): from 2.0 min (40 atoms, 6 k-points) to 4.7 min (80 atoms, 4 k-points) on 16 vCPUs (AMD EPYC), summing to 11 min.", "Together these used 19 vCPU-hours and 7 s of an H100.", "These runs were for 5 cuts of its faces together."]}}